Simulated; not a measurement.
{"material": "amorphous Sc₂O₃ on Ga₂AsP", "family": "amorphous insulators on silicon, germanium and other cubic channels", "design": {"channel": "Ga2AsP", "host": "Sc", "guest": null, "share": 0.3, "nitrogen": 0}, "what": "one periodic stack of amorphous Sc₂O₃ and Ga₂AsP(001), with two interfaces", "formula": "Ga48Sc52As20O90P20", "method": "A stack is periodic, with two abrupt interfaces on Ga₂AsP(001), and has no native oxide, interlayer, hydrogen or fixed charge. Both of the channel's faces end in Ga. The insulator has just enough extra anions to take the electrons of the faces' cut bonds. The channel is an unstrained, ordered cell of eight atoms, and not a random alloy. The insulator was melted and quenched between the faces by the learned potential PET-MAD, with every mass set to 25 u, under restraints that keep the channel whole, its back bonds free of anions, the anions apart and the film unpolarised. Then r²SCAN relaxed it for up to about eight steps at one k-point, with the channel's inner planes held, and lined up the two sides by the potentials at their atoms. The insulator's edges are medians over 6 cells of the glass alone, which PET-MAD quenched and r²SCAN relaxed. They are from PBE0 with 1/ε∞ of exact exchange, in one snapshot of PET-MAD's zero-point and 300 K vibrations. The channel's edges are HSE06's at r²SCAN's lattice, with the valence edge raised as spin–orbit coupling raises r²SCAN's. The code is our DFT code, but for the channel's lattice and spin–orbit shift and the glass's ε∞, which are VASP's.", "check_against_measurements": {"summary": "This method failed its check, against internal photoemission from one group on 12 channels and photoemission from seven groups on silicon. Between channels, a change in the insulator's conduction edge over the channel's valence edge was 0.68 eV off (root mean square), where 0.5 was allowed and predicting no change gives 0.70. A change of insulator was 0.69 eV off for electrons, against 0.64, and 0.87 for holes, against 0.92. Without silica, both were about twice as far off as predicting no change. Against internal photoemission, the conduction edges of insulators other than silica lay 0.5 eV too low on silicon, on average, and 0.5 eV too high on germanium. Barriers for holes were 0.7 eV too high on average, and Al₂O₃'s and HfO₂'s on silicon 0.9 to 2.3 eV too high. Nine of the alloy channels weren't compared, SiGe among them. The channel's gap, which the barrier for electrons subtracts, is unchecked, as are the density, the permittivity and the bonds.", "properties": {}}, "caveats": ["The potential feels no long-range field, and it sets where the ions near the interface end up, and so the interface's dipole. Melting eight pairs again in r²SCAN moved their mean barriers by up to 0.7 eV, and the standard errors leave that out.", "A stack has a gap if r²SCAN gives it over 0.3 eV at its one k-point. The others are averaged in, and the mean is unsound if they are the majority.", "By our own rule, a cell is partly crystallised if its cations' strongest Bragg peak is over half a perfect crystal's. Glassy ones have 0.15 to 0.4 of it, and some lie between.", "The hybrid's gaps of these glasses can miss those of real films by about 2 eV either way. Silica's is 9.9 eV against a measured 8.9 (Afanas'ev and Stesmans, 2000)."], "this_stack": {"electron_barrier_ev": 0.936, "hole_barrier_ev": 3.026, "r2scan_gap_at_one_k_point_ev": 1.976}, "mean_of_all_stacks": {"electron_barrier_ev": 1.44, "hole_barrier_ev": 2.522, "percent_with_a_gap": 100.0}, "partly_crystallised": false, "strongest_bragg_peak_of_the_cations": 0.434, "mean_atom_of_the_channel_faces": {"bonds_to_insulator_anions": 2.0, "bonds_to_insulator_cations": 0.125, "bonds_along_the_face": 0.0, "share_with_under_four_bonds": 0.0}, "largest_force_left_ev_angstrom": 0.024, "quench_ps": 14.7, "structure_from_learned_potential": {"lattice_angstrom": [[11.115, 0.0, 0.0], [0.0, 11.115, 0.0], [0.0, 0.0, 31.273]], "sites_fractional": [["Ga", 0.9983, 0.9782, 0.4437], ["Ga", 0.2744, 0.2765, 0.4509], ["Ga", 0.9948, 0.4827, 0.4474], ["Ga", 0.257, 0.7575, 0.4474], ["Ga", 0.4774, 0.9672, 0.4474], ["Ga", 0.7652, 0.2583, 0.4323], ["Ga", 0.5168, 0.4713, 0.4616], ["Ga", 0.7623, 0.7678, 0.4435], ["P", 0.1364, 0.3784, 0.4041], ["As", 0.3754, 0.1248, 0.4054], ["P", 0.1345, 0.8745, 0.3999], ["As", 0.3912, 0.6179, 0.4094], ["P", 0.6208, 0.3785, 0.4011], ["As", 0.8867, 0.1156, 0.3968], ["P", 0.6203, 0.8726, 0.4014], ["As", 0.8792, 0.6235, 0.4028], ["Ga", 0.0117, 0.2533, 0.3565], ["Ga", 0.247, 0.0049, 0.3563], ["Ga", 0.0067, 0.7504, 0.3568], ["Ga", 0.2556, 0.5058, 0.3593], ["Ga", 0.5021, 0.2483, 0.357], ["Ga", 0.7441, 0.9981, 0.3556], ["Ga", 0.5016, 0.7433, 0.3578], ["Ga", 0.7461, 0.5035, 0.3568], ["P", 0.125, 0.125, 0.311], ["As", 0.375, 0.375, 0.311], ["P", 0.125, 0.625, 0.311], ["As", 0.375, 0.875, 0.311], ["P", 0.625, 0.125, 0.311], ["As", 0.875, 0.375, 0.311], ["P", 0.625, 0.625, 0.311], ["As", 0.875, 0.875, 0.311], ["Ga", 0.0044, 0.0, 0.2666], ["Ga", 0.2456, 0.25, 0.2666], ["Ga", 0.0044, 0.5, 0.2666], ["Ga", 0.2456, 0.75, 0.2666], ["Ga", 0.5044, 0.0, 0.2666], ["Ga", 0.7456, 0.25, 0.2666], ["Ga", 0.5044, 0.5, 0.2666], ["Ga", 0.7456, 0.75, 0.2666], ["P", 0.125, 0.375, 0.2221], ["As", 0.375, 0.125, 0.2221], ["P", 0.125, 0.875, 0.2221], ["As", 0.375, 0.625, 0.2221], ["P", 0.625, 0.375, 0.2221], ["As", 0.875, 0.125, 0.2221], ["P", 0.625, 0.875, 0.2221], ["As", 0.875, 0.625, 0.2221], ["Ga", 0.0044, 0.25, 0.1777], ["Ga", 0.2456, 0.0, 0.1777], ["Ga", 0.0044, 0.75, 0.1777], ["Ga", 0.2456, 0.5, 0.1777], ["Ga", 0.5044, 0.25, 0.1777], ["Ga", 0.7456, 0.0, 0.1777], ["Ga", 0.5044, 0.75, 0.1777], ["Ga", 0.7456, 0.5, 0.1777], ["P", 0.125, 0.125, 0.1333], ["As", 0.375, 0.375, 0.1333], ["P", 0.125, 0.625, 0.1333], ["As", 0.375, 0.875, 0.1333], ["P", 0.625, 0.125, 0.1333], ["As", 0.875, 0.375, 0.1333], ["P", 0.625, 0.625, 0.1333], ["As", 0.875, 0.875, 0.1333], ["Ga", 0.0082, 0.9991, 0.0868], ["Ga", 0.245, 0.2512, 0.0868], ["Ga", 0.0078, 0.5005, 0.088], ["Ga", 0.2483, 0.748, 0.0849], ["Ga", 0.4999, 0.008, 0.0889], ["Ga", 0.7474, 0.2439, 0.0898], ["Ga", 0.4982, 0.5098, 0.087], ["Ga", 0.7434, 0.749, 0.0896], ["P", 0.1349, 0.3854, 0.0411], ["As", 0.372, 0.1267, 0.039], ["P", 0.1341, 0.8793, 0.0372], ["As", 0.374, 0.6313, 0.0347], ["P", 0.622, 0.3716, 0.0496], ["As", 0.8751, 0.1215, 0.0425], ["P", 0.6207, 0.8799, 0.0489], ["As", 0.8721, 0.6232, 0.045], ["Ga", 0.9966, 0.2669, 0.0044], ["Ga", 0.2879, 0.9756, 0.9889], ["Ga", 0.9852, 0.7702, 0.0005], ["Ga", 0.2565, 0.4921, 0.9843], ["Ga", 0.4818, 0.2842, 0.0013], ["Ga", 0.7532, 0.9769, 0.002], ["Ga", 0.5033, 0.782, 0.9962], ["Ga", 0.7649, 0.4581, 0.0058], ["O", 0.2077, 0.6847, 0.5682], ["Sc", 0.8722, 0.9687, 0.7574], ["Sc", 0.642, 0.6517, 0.6575], ["Sc", 0.604, 0.3981, 0.5769], ["O", 0.1511, 0.9995, 0.6909], ["O", 0.0398, 0.251, 0.8659], ["O", 0.6251, 0.3754, 0.878], ["O", 0.249, 0.9733, 0.5514], ["Sc", 0.6642, 0.6874, 0.7772], ["Sc", 0.8711, 0.3356, 0.5169], ["O", 0.9907, 0.4856, 0.5073], ["O", 0.4408, 0.6225, 0.6528], ["O", 0.9812, 0.6766, 0.9511], ["O", 0.1404, 0.2442, 0.6949], ["O", 0.2401, 0.0772, 0.8555], ["Sc", 0.5289, 0.3987, 0.7395], ["O", 0.8204, 0.214, 0.8977], ["O", 0.7418, 0.7474, 0.5023], ["O", 0.0525, 0.2217, 0.9515], ["O", 0.5298, 0.0163, 0.5017], ["O", 0.5925, 0.2372, 0.7243], ["O", 0.5763, 0.2745, 0.9535], ["O", 0.5984, 0.8313, 0.6589], ["O", 0.0515, 0.5098, 0.7648], ["Sc", 0.4133, 0.915, 0.5377], ["O", 0.5047, 0.2443, 0.5543], ["Sc", 0.9359, 0.3336, 0.9154], ["O", 0.0464, 0.7529, 0.8471], ["O", 0.6238, 0.7575, 0.9562], ["Sc", 0.4597, 0.6977, 0.8459], ["O", 0.9562, 0.2802, 0.6299], ["O", 0.5317, 0.1225, 0.8635], ["Sc", 0.6559, 0.17, 0.9129], ["O", 0.5317, 0.3323, 0.6351], ["Sc", 0.155, 0.8534, 0.5893], ["O", 0.9813, 0.2231, 0.5448], ["Sc", 0.268, 0.2126, 0.8131], ["O", 0.3161, 0.6046, 0.8225], ["O", 0.2149, 0.4654, 0.6466], ["O", 0.8466, 0.8506, 0.9814], ["O", 0.4788, 0.7433, 0.7781], ["Sc", 0.203, 0.1339, 0.6482], ["O", 0.8571, 0.3153, 0.8131], ["O", 0.8836, 0.358, 0.4533], ["O", 0.2269, 0.2257, 0.5058], ["O", 0.7962, 0.759, 0.894], ["Sc", 0.7896, 0.6805, 0.9507], ["Sc", 0.0545, 0.4341, 0.6219], ["O", 0.3959, 0.4744, 0.5781], ["O", 0.9673, 0.8639, 0.7196], ["O", 0.6937, 0.5249, 0.9577], ["Sc", 0.1403, 0.9199, 0.8316], ["O", 0.0089, 0.9904, 0.8771], ["O", 0.3189, 0.8614, 0.8437], ["O", 0.1252, 0.266, 0.7815], ["O", 0.4411, 0.5731, 0.8962], ["Sc", 0.5122, 0.2945, 0.8374], ["Sc", 0.0247, 0.3846, 0.8148], ["Sc", 0.8661, 0.8841, 0.5244], ["O", 0.7599, 0.7746, 0.5904], ["O", 0.6479, 0.5588, 0.6008], ["O", 0.2941, 0.2296, 0.6017], ["O", 0.8053, 0.5745, 0.7813], ["Sc", 0.1166, 0.1155, 0.9048], ["Sc", 0.0672, 0.6386, 0.5315], ["O", 0.7619, 0.0977, 0.7921], ["Sc", 0.3484, 0.3252, 0.5422], ["Sc", 0.4462, 0.1325, 0.7364], ["Sc", 0.1776, 0.4619, 0.712], ["Sc", 0.3795, 0.9832, 0.8859], ["Sc", 0.9118, 0.704, 0.6183], ["O", 0.8692, 0.8856, 0.4596], ["O", 0.2169, 0.6385, 0.7261], ["O", 0.9912, 0.7933, 0.558], ["Sc", 0.8846, 0.5383, 0.7246], ["O", 0.0107, 0.4613, 0.6833], ["O", 0.764, 0.9928, 0.868], ["O", 0.8223, 0.0245, 0.6392], ["O", 0.2802, 0.0697, 0.7674], ["O", 0.4171, 0.2701, 0.779], ["O", 0.8191, 0.6433, 0.674], ["Sc", 0.6919, 0.9291, 0.6116], ["O", 0.6002, 0.5026, 0.5133], ["O", 0.3876, 0.3772, 0.4797], ["O", 0.345, 0.329, 0.8585], ["O", 0.7487, 0.2814, 0.5693], ["O", 0.6293, 0.377, 0.7934], ["O", 0.6221, 0.6179, 0.8329], ["Sc", 0.1549, 0.642, 0.7972], ["Sc", 0.3651, 0.8871, 0.7749], ["Sc", 0.7456, 0.2592, 0.7632], ["O", 0.3902, 0.0911, 0.671], ["O", 0.1792, 0.827, 0.7754], ["O", 0.0521, 0.8057, 0.6443], ["Sc", 0.4338, 0.9073, 0.6567], ["O", 0.1199, 0.5124, 0.8474], ["O", 0.143, 0.6807, 0.4781], ["Sc", 0.3694, 0.6646, 0.591], ["O", 0.7626, 0.85, 0.7955], ["O", 0.9782, 0.5617, 0.5907], ["O", 0.672, 0.0265, 0.9526], ["O", 0.185, 0.5234, 0.9313], ["Sc", 0.9792, 0.9696, 0.6646], ["O", 0.0055, 0.0168, 0.7957], ["O", 0.5269, 0.0087, 0.5981], ["O", 0.5133, 0.0004, 0.7712], ["O", 0.7302, 0.2196, 0.488], ["O", 0.3216, 0.833, 0.6178], ["O", 0.5884, 0.5838, 0.7224], ["O", 0.489, 0.7523, 0.5544], ["O", 0.0709, 0.0506, 0.6087], ["Sc", 0.391, 0.4452, 0.6442], ["Sc", 0.642, 0.1338, 0.5304], ["Sc", 0.289, 0.4935, 0.8751], ["O", 0.8216, 0.3694, 0.7213], ["Sc", 0.635, 0.9855, 0.82], ["O", 0.8834, 0.3707, 0.9788], ["Sc", 0.6441, 0.6636, 0.5458], ["O", 0.9303, 0.1137, 0.7183], ["O", 0.372, 0.4539, 0.7133], ["O", 0.0218, 0.0045, 0.5016], ["Sc", 0.891, 0.1373, 0.8443], ["Sc", 0.547, 0.4551, 0.9291], ["O", 0.7715, 0.02, 0.5556], ["O", 0.3976, 0.4075, 0.9719], ["Sc", 0.4062, 0.6521, 0.7186], ["O", 0.4066, 0.8823, 0.9646], ["Sc", 0.9529, 0.2806, 0.6912], ["Sc", 0.7437, 0.476, 0.8354], ["Sc", 0.464, 0.175, 0.6162], ["Sc", 0.8781, 0.156, 0.5921], ["Sc", 0.6655, 0.8828, 0.9121], ["Sc", 0.8846, 0.8554, 0.8534], ["O", 0.3516, 0.8354, 0.7105], ["O", 0.5381, 0.8756, 0.8677], ["O", 0.2545, 0.0332, 0.9352], ["O", 0.3665, 0.8633, 0.4752], ["Sc", 0.034, 0.6085, 0.8949], ["Sc", 0.1524, 0.8134, 0.7096], ["Sc", 0.1248, 0.1047, 0.5375], ["Sc", 0.1123, 0.11, 0.7432], ["O", 0.8969, 0.4916, 0.8822]]}, "structure_after_r2scan": {"lattice_angstrom": [[11.115, 0.0, 0.0], [0.0, 11.115, 0.0], [0.0, 0.0, 31.273]], "sites_fractional": [["Ga", 0.9936, 0.9776, 0.4447], ["Ga", 0.2701, 0.2747, 0.4503], ["Ga", 0.9909, 0.4818, 0.4469], ["Ga", 0.2515, 0.7551, 0.4469], ["Ga", 0.4718, 0.9646, 0.4471], ["Ga", 0.7629, 0.2576, 0.4307], ["Ga", 0.512, 0.4692, 0.4611], ["Ga", 0.7591, 0.767, 0.4421], ["P", 0.1338, 0.3781, 0.4036], ["As", 0.3731, 0.1238, 0.4051], ["P", 0.1309, 0.8747, 0.4], ["As", 0.3889, 0.617, 0.4094], ["P", 0.6181, 0.378, 0.4003], ["As", 0.8856, 0.1144, 0.3965], ["P", 0.6169, 0.8728, 0.4009], ["As", 0.8771, 0.6231, 0.4021], ["Ga", 0.0111, 0.2526, 0.3565], ["Ga", 0.2453, 0.0037, 0.3564], ["Ga", 0.0057, 0.7498, 0.3567], ["Ga", 0.254, 0.5049, 0.3592], ["Ga", 0.5008, 0.2468, 0.3568], ["Ga", 0.7426, 0.997, 0.3556], ["Ga", 0.5005, 0.7422, 0.3576], ["Ga", 0.7448, 0.5025, 0.3565], ["P", 0.125, 0.125, 0.311], ["As", 0.375, 0.375, 0.311], ["P", 0.125, 0.625, 0.311], ["As", 0.375, 0.875, 0.311], ["P", 0.625, 0.125, 0.311], ["As", 0.875, 0.375, 0.311], ["P", 0.625, 0.625, 0.311], ["As", 0.875, 0.875, 0.311], ["Ga", 0.0044, 0.0, 0.2666], ["Ga", 0.2456, 0.25, 0.2666], ["Ga", 0.0044, 0.5, 0.2666], ["Ga", 0.2456, 0.75, 0.2666], ["Ga", 0.5044, 0.0, 0.2666], ["Ga", 0.7456, 0.25, 0.2666], ["Ga", 0.5044, 0.5, 0.2666], ["Ga", 0.7456, 0.75, 0.2666], ["P", 0.125, 0.375, 0.2221], ["As", 0.375, 0.125, 0.2221], ["P", 0.125, 0.875, 0.2221], ["As", 0.375, 0.625, 0.2221], ["P", 0.625, 0.375, 0.2221], ["As", 0.875, 0.125, 0.2221], ["P", 0.625, 0.875, 0.2221], ["As", 0.875, 0.625, 0.2221], ["Ga", 0.0044, 0.25, 0.1777], ["Ga", 0.2456, 0.0, 0.1777], ["Ga", 0.0044, 0.75, 0.1777], ["Ga", 0.2456, 0.5, 0.1777], ["Ga", 0.5044, 0.25, 0.1777], ["Ga", 0.7456, 0.0, 0.1777], ["Ga", 0.5044, 0.75, 0.1777], ["Ga", 0.7456, 0.5, 0.1777], ["P", 0.125, 0.125, 0.1333], ["As", 0.375, 0.375, 0.1333], ["P", 0.125, 0.625, 0.1333], ["As", 0.375, 0.875, 0.1333], ["P", 0.625, 0.125, 0.1333], ["As", 0.875, 0.375, 0.1333], ["P", 0.625, 0.625, 0.1333], ["As", 0.875, 0.875, 0.1333], ["Ga", 0.007, 0.9997, 0.0865], ["Ga", 0.2443, 0.2504, 0.0867], ["Ga", 0.0071, 0.5008, 0.0879], ["Ga", 0.2468, 0.7481, 0.0848], ["Ga", 0.4994, 0.0082, 0.0889], ["Ga", 0.7465, 0.2442, 0.0898], ["Ga", 0.4979, 0.5098, 0.0873], ["Ga", 0.7428, 0.7487, 0.0894], ["P", 0.1324, 0.3842, 0.0407], ["As", 0.3698, 0.1248, 0.0384], ["P", 0.1309, 0.878, 0.0366], ["As", 0.3722, 0.6298, 0.0345], ["P", 0.6192, 0.3709, 0.0492], ["As", 0.8718, 0.1209, 0.0418], ["P", 0.619, 0.879, 0.0486], ["As", 0.8692, 0.6211, 0.0443], ["Ga", 0.9937, 0.266, 0.0038], ["Ga", 0.2835, 0.9728, 0.9884], ["Ga", 0.9808, 0.7684, 0.9996], ["Ga", 0.2514, 0.4908, 0.9842], ["Ga", 0.4772, 0.2846, 0.0014], ["Ga", 0.7497, 0.9756, 0.0011], ["Ga", 0.499, 0.7824, 0.9964], ["Ga", 0.7612, 0.4566, 0.0047], ["O", 0.2046, 0.6815, 0.5667], ["Sc", 0.8629, 0.9634, 0.7564], ["Sc", 0.631, 0.6436, 0.6584], ["Sc", 0.5945, 0.3968, 0.5768], ["O", 0.1432, 0.9948, 0.6907], ["O", 0.0317, 0.2455, 0.8644], ["O", 0.6153, 0.3719, 0.8776], ["O", 0.2419, 0.9705, 0.5511], ["Sc", 0.6545, 0.682, 0.7772], ["Sc", 0.8635, 0.3343, 0.5158], ["O", 0.9837, 0.4833, 0.5068], ["O", 0.43, 0.6172, 0.6527], ["O", 0.9752, 0.6767, 0.9493], ["O", 0.1298, 0.239, 0.694], ["O", 0.2309, 0.0734, 0.8548], ["Sc", 0.5159, 0.3929, 0.7402], ["O", 0.8128, 0.2101, 0.8966], ["O", 0.737, 0.7424, 0.5005], ["O", 0.0471, 0.2191, 0.9504], ["O", 0.5228, 0.015, 0.5013], ["O", 0.5801, 0.2339, 0.7239], ["O", 0.5708, 0.2737, 0.9533], ["O", 0.5915, 0.8237, 0.6565], ["O", 0.0409, 0.5068, 0.7644], ["Sc", 0.4071, 0.9128, 0.5376], ["O", 0.4972, 0.2421, 0.5537], ["Sc", 0.9289, 0.3287, 0.9151], ["O", 0.0381, 0.7481, 0.846], ["O", 0.618, 0.7549, 0.9561], ["Sc", 0.451, 0.6935, 0.8461], ["O", 0.939, 0.2769, 0.63], ["O", 0.5231, 0.1185, 0.8631], ["Sc", 0.6481, 0.1675, 0.9128], ["O", 0.5214, 0.3292, 0.6345], ["Sc", 0.149, 0.8487, 0.5882], ["O", 0.9743, 0.2229, 0.5449], ["Sc", 0.2555, 0.2106, 0.8131], ["O", 0.3072, 0.6022, 0.8222], ["O", 0.2032, 0.4547, 0.6459], ["O", 0.8438, 0.8512, 0.9799], ["O", 0.4692, 0.7385, 0.7773], ["Sc", 0.1959, 0.1289, 0.6483], ["O", 0.846, 0.3099, 0.8125], ["O", 0.88, 0.3573, 0.452], ["O", 0.2201, 0.2242, 0.5049], ["O", 0.786, 0.7549, 0.8933], ["Sc", 0.7835, 0.6801, 0.9513], ["Sc", 0.0415, 0.4274, 0.6217], ["O", 0.3904, 0.4713, 0.5777], ["O", 0.9583, 0.8578, 0.7187], ["O", 0.6903, 0.5226, 0.9563], ["Sc", 0.1309, 0.9156, 0.8311], ["O", 0.9999, 0.9862, 0.8755], ["O", 0.3102, 0.8592, 0.8423], ["O", 0.1139, 0.2646, 0.7802], ["O", 0.4334, 0.5694, 0.8956], ["Sc", 0.501, 0.2903, 0.8379], ["Sc", 0.0124, 0.3825, 0.8152], ["Sc", 0.8579, 0.8787, 0.5245], ["O", 0.7585, 0.7752, 0.5859], ["O", 0.6397, 0.5587, 0.6003], ["O", 0.2862, 0.2251, 0.6005], ["O", 0.7943, 0.5683, 0.7809], ["Sc", 0.1083, 0.11, 0.9044], ["Sc", 0.0625, 0.6354, 0.5307], ["O", 0.753, 0.0924, 0.791], ["Sc", 0.3411, 0.3226, 0.5416], ["Sc", 0.434, 0.1288, 0.7366], ["Sc", 0.1667, 0.4558, 0.7119], ["Sc", 0.3713, 0.9803, 0.8852], ["Sc", 0.9041, 0.7009, 0.6174], ["O", 0.8648, 0.8841, 0.4594], ["O", 0.2063, 0.6335, 0.7248], ["O", 0.9881, 0.7896, 0.5567], ["Sc", 0.8759, 0.5332, 0.7244], ["O", 0.0003, 0.4558, 0.6831], ["O", 0.7557, 0.9881, 0.8669], ["O", 0.8147, 0.0175, 0.6372], ["O", 0.2698, 0.0665, 0.7671], ["O", 0.4054, 0.2671, 0.779], ["O", 0.8099, 0.6377, 0.6728], ["Sc", 0.6838, 0.9243, 0.6093], ["O", 0.5945, 0.4987, 0.5133], ["O", 0.3833, 0.3748, 0.479], ["O", 0.3337, 0.3257, 0.8579], ["O", 0.7399, 0.2787, 0.5677], ["O", 0.6183, 0.3724, 0.7935], ["O", 0.612, 0.6126, 0.8324], ["Sc", 0.1452, 0.6384, 0.7972], ["Sc", 0.3559, 0.8821, 0.7742], ["Sc", 0.7335, 0.2551, 0.7632], ["O", 0.3812, 0.087, 0.6703], ["O", 0.1699, 0.823, 0.7744], ["O", 0.0442, 0.8028, 0.6432], ["Sc", 0.4272, 0.903, 0.656], ["O", 0.1131, 0.5084, 0.8466], ["O", 0.1371, 0.6734, 0.4762], ["Sc", 0.3659, 0.6614, 0.59], ["O", 0.7527, 0.845, 0.7949], ["O", 0.9734, 0.5596, 0.5904], ["O", 0.6662, 0.0238, 0.9517], ["O", 0.177, 0.5202, 0.9308], ["Sc", 0.9709, 0.9666, 0.664], ["O", 0.9974, 0.0126, 0.7941], ["O", 0.5176, 0.0044, 0.5976], ["O", 0.5031, 0.9962, 0.7707], ["O", 0.725, 0.2188, 0.4862], ["O", 0.3167, 0.8302, 0.6165], ["O", 0.5777, 0.5789, 0.7221], ["O", 0.4845, 0.7501, 0.5532], ["O", 0.0642, 0.0491, 0.6086], ["Sc", 0.3795, 0.4405, 0.6438], ["Sc", 0.6359, 0.1345, 0.5288], ["Sc", 0.2804, 0.49, 0.8753], ["O", 0.8125, 0.3639, 0.7216], ["Sc", 0.6261, 0.9802, 0.8194], ["O", 0.8802, 0.3695, 0.9778], ["Sc", 0.639, 0.6615, 0.5446], ["O", 0.9221, 0.105, 0.7163], ["O", 0.3601, 0.4485, 0.7128], ["O", 0.0154, 0.0025, 0.5026], ["Sc", 0.8828, 0.1325, 0.8436], ["Sc", 0.5407, 0.4533, 0.9295], ["O", 0.7627, 0.0183, 0.5541], ["O", 0.3908, 0.4047, 0.9708], ["Sc", 0.3947, 0.647, 0.7184], ["O", 0.4032, 0.881, 0.9637], ["Sc", 0.942, 0.2747, 0.6911], ["Sc", 0.7338, 0.4703, 0.8355], ["Sc", 0.4554, 0.1712, 0.6153], ["Sc", 0.8685, 0.1526, 0.5907], ["Sc", 0.6563, 0.8792, 0.9119], ["Sc", 0.8745, 0.8498, 0.8529], ["O", 0.3429, 0.8297, 0.7094], ["O", 0.5295, 0.8713, 0.8667], ["O", 0.2464, 0.0263, 0.934], ["O", 0.3608, 0.8612, 0.4745], ["Sc", 0.0269, 0.6043, 0.8943], ["Sc", 0.1425, 0.8091, 0.7088], ["Sc", 0.1187, 0.1041, 0.538], ["Sc", 0.1025, 0.1062, 0.7431], ["O", 0.8925, 0.4837, 0.8793]]}, "definitions": "The barrier for holes is the channel's valence edge less the insulator's, and that for electrons is the insulator's conduction edge less the channel's. By our own rule, the glass's valence edge passes over one filled level for every 20 anions, which in oxides usually puts it 0.2 to 0.7 eV under the highest, and with nitrogen can put it further. Its conduction edge passes over up to as many empty levels that are spread over fewer than ten atoms.", "run_times": ["r²SCAN and HSE06 on the channel's crystal in our DFT code (8 atoms): 49 s on 16 vCPUs (AMD EPYC).", "melt, quench and vibrations of the glass with PET-MAD, 6 runs (105 atoms): 959 to 2,937 s each on 4 vCPUs (AMD EPYC, Intel Xeon).", "r²SCAN relaxation of the glass in our DFT code, 6 runs (105 atoms): 75 to 466 s each on 16 vCPUs (AMD EPYC, Intel Xeon).", "levels of the glass in our DFT code, once with HSE06 and twice with dielectric-dependent PBE0, 6 runs (105 atoms): 253 to 497 s each on 16 vCPUs (AMD EPYC).", "melt and quench of the insulator on the channel with PET-MAD, 10 runs (230 atoms): 582 to 1,174 s each on 16 vCPUs (AMD EPYC, Intel Xeon).", "r²SCAN relaxation of the stack in our DFT code, 10 runs (230 atoms): 200 to 709 s each on 16 vCPUs (AMD EPYC, Intel Xeon)."]}